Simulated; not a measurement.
{"formula": "NbW5", "space_group": "Cmmm", "property": "surface energy and work function", "of": {"face": "(0 0 1)", "terminations": ["NbW2, with 3 W at 2.25 Å beneath it as cut", "3 W, with NbW2 at 2.25 Å beneath it as cut"]}, "method": {"name": "r²SCAN on a slab", "program": "dft", "known_error": "In our r²SCAN tests, work functions were 0.2 eV too low on average and up to 0.7 (37 faces of 16 crystals), and five elements' mean surface energies within 21% of measurement; compounds' are untested."}, "notes": ["The surface stress is rough: in our test on one face of a metal, it went from 0.8 to 1.9 N/m with the mesh and the thickness.", "The cut breaks 37.1 W–W (2.75 to 3.19 Å) and 18.6 Nb–W (2.77 to 3.19 Å) bonds per nm², for the two new faces together.", "The slab's two sides differ, so its energy and stress are their means, and any pair of numbers is in the order of the terminations.", "The slab is bare and stoichiometric. A learned potential (PET-OMat) chose its cut and starting positions, from which r²SCAN relaxed it, with its middle held. A reconstruction may have been missed, and no other thickness was tried.", "The values leave out spin–orbit coupling."], "values": {"mean_surface_energy_J_per_m2": 3.34, "work_function_eV": [4.66, 4.79], "mean_tensile_surface_stress_averaged_over_directions_N_per_m": 4.5, "outer_atoms_move_out_from_slab_middle_A": [{"Nb": 0.07, "W": -0.12}, {"W": -0.07}]}, "structure": {"cell": {"a": 4.507, "b": 9.567, "c": 4.507}, "sites": [["Nb", "2a", 0, 0, 0], ["W", "2c", 0.5, 0, 0.5], ["W", "4i", 0, 0.3316, 0], ["W", "4j", 0, 0.1678, 0.5]], "relaxed_in": "r²SCAN", "starting_structure": "a calculated one from the Alexandria database", "slab": {"atoms": 18, "thickness_A": 13.5, "surface_cell": {"a": 4.51, "b": 5.29, "gamma": 64.8}}}, "ground_state": {"method": "r²SCAN", "program": "dft", "energy_above_hull_meV_per_atom": 0, "magnetic_order": "none"}, "run_times": {"this_property": ["The learned potential PET-OMat, first guess at the structure, which DFT may not use (6 atoms): 8 s on 4 vCPUs (Intel Xeon).", "The learned potential PET-OMat, screening and relaxations of candidate slabs, 4 runs (at most 112 atoms): from 27 s (1 face) to 1.9 min (14 faces) on 16 vCPUs, summing to 3.6 min.", "r²SCAN relaxation in a fixed cell, 6 runs (cell with vacuum): from 41 s (18 atoms, 64 k-points, 6 steps) to 2.8 min (36 atoms, 32 k-points, 8 steps) on 16 vCPUs (Intel Xeon), summing to 9.5 min.", "r²SCAN single point, 11 runs: from 11 s (6 atoms, 2,112 k-points) to 3.2 min (36 atoms, 72 k-points, cell with vacuum) on 16 vCPUs (Intel Xeon), summing to 14 min.", "r²SCAN single point (6 atoms, 2,016 k-points): 62 s on 4 vCPUs (Intel Xeon).", "Together these used 7.2 vCPU-hours.", "These runs were for 6 cuts of its faces together."]}}